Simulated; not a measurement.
{"formula": "HfNi2", "space_group": "Fd-3m", "property": "surface energy and work function", "of": {"face": "(1 1 0)", "terminations": ["HfNi, with Ni at 1.21 Å beneath it as cut", "Ni, with HfNi at 1.21 Å beneath it as cut"]}, "method": {"name": "r²SCAN on a slab", "program": "dft", "known_error": "In our r²SCAN tests, work functions were 0.2 eV too low on average and up to 0.7 (37 faces of 16 crystals), and five elements' mean surface energies within 21% of measurement; compounds' are untested."}, "notes": ["The slab has no spin, so any moment that Ni would take up at the face is left out.", "The surface stress is rough: in our test on one face of a metal, it went from 0.8 to 1.9 N/m with the mesh and the thickness.", "The cut breaks 42.0 Hf–Ni (2.85 Å), 18.0 Ni–Ni (2.43 Å) and 6.0 Hf–Hf (2.97 Å) bonds per nm², for the two new faces together.", "The slab's two sides differ, so its energy and stress are their means, and any pair of numbers is in the order of the terminations.", "The slab is bare and stoichiometric. A learned potential (PET-OMat) chose its cut and starting positions, from which r²SCAN relaxed it, with its middle held. A reconstruction may have been missed, and no other thickness was tried.", "The values leave out spin–orbit coupling."], "values": {"mean_surface_energy_J_per_m2": 2.39, "work_function_eV": [3.59, 4.21], "mean_tensile_surface_stress_averaged_over_directions_N_per_m": 0.7, "outer_atoms_move_out_from_slab_middle_A": [{"Hf": -0.11, "Ni": -0.36}, {"Ni": -0.17}]}, "structure": {"origin_choice": 2, "cell": {"a": 6.865}, "sites": [["Hf", "8a", 0.125, 0.125, 0.125], ["Ni", "16d", 0.5, 0.5, 0.5]], "relaxed_in": "r²SCAN", "starting_structure": "a calculated one from the Materials Project", "slab": {"atoms": 30, "thickness_A": 12.1, "surface_cell": {"a": 4.85, "b": 6.86, "gamma": 90.0}}}, "ground_state": {"method": "r²SCAN", "program": "dft", "energy_above_hull_meV_per_atom": 42, "magnetic_order": "none"}, "notes_on_the_results": {"notes": ["Another cut of this face gives 2.34 J/m²."]}, "run_times": {"this_property": ["The learned potential PET-OMat, first guess at the structure, which DFT may not use (6 atoms): 9 s on 4 vCPUs (Intel Xeon).", "The learned potential PET-OMat, screening and relaxations of candidate slabs, 3 runs (at most 112 atoms): from 42 s (1 face) to 3.1 min (7 faces) on 16 vCPUs, summing to 4.9 min.", "r²SCAN relaxation in a fixed cell, 2 runs (cell with vacuum): 31 s (24 atoms, 64 k-points, 4 steps) and 3.0 min (48 atoms, 40 k-points, 5 steps) on 16 vCPUs (AMD EPYC).", "r²SCAN single point, 3 runs: from 31 s (24 atoms, 144 k-points, cell with vacuum) to 3.0 min (48 atoms, 84 k-points, cell with vacuum) on 16 vCPUs (AMD EPYC), summing to 4.5 min.", "r²SCAN single point, 5 runs: from 48 s (12 atoms, 1,216 k-points) to 5.5 min (30 atoms, 96 k-points, cell with vacuum) on 4 vCPUs, summing to 14 min.", "r²SCAN single point (30 atoms, 96 k-points, cell with vacuum): 2.6 min on 16 vCPUs (Intel Xeon Platinum 8259CL).", "r²SCAN relaxation in a fixed cell (60 atoms, 36 k-points, cell with vacuum, 5 steps): 2.9 min on 16 vCPUs (AMD EPYC).", "r²SCAN relaxation in a fixed cell (30 atoms, 48 k-points, cell with vacuum, 4 steps): 13 min on 4 vCPUs (AMD EPYC 7R43).", "r²SCAN relaxation in a fixed cell (30 atoms, 48 k-points, cell with vacuum, 4 steps): 5 s on one H100 GPU.", "Together these used 6.8 vCPU-hours and 5 s of an H100.", "These runs were for 5 cuts of its faces together."]}}